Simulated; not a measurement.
{"material": "amorphous SiO₂/largely crystalline HfO₂ with an oxide layer of 50% Mg and 50% U", "family": "dipole layers between amorphous silica and largely crystalline hafnia", "design": {"dopant": "U", "codopant": "Mg", "share": 50}, "added_cations_1e14_per_cm2": {"Mg": 3.63, "U": 3.63}, "method": "Learned potentials made this structure. NEP89 quenched the two films, and PET-MAD relaxed them, and then, with every mass set to 25 u, melted the middle of the stack at 5000 K, held it at 3200 K for 4.5 ps, cooled it to 1400 K in 9 ps and then to 100 K, and relaxed it. r²SCAN at 500 eV (PAW, Γ point, dipole correction) then relaxed it for up to 12 steps, towards 0.12 eV/Å. Atoms tagged 0 stayed where the potentials put them, and those tagged 2 moved as one body. The undoped stacks' and crystalline oxides' values were calculated beforehand in the DFT code, with the same PAW files. A threshold shift is the vacuum step of a blank, which is the same stack with a layer of HfO₂, less this stack's.", "check_against_measurements": "This method missed its check: for six elements, differences between mean shifts were 0.32 V off, where 0.25 was allowed and predicting no change gives 0.44. That supports a large change's direction, and not its size. The other quantities are unchecked. No measured shift was compared for U.", "limits": "There is no silicon channel, gate metal or fixed charge, and the layer was put at the interface by hand. The potentials have no explicit long-range electrostatics. PET-MAD's energies favour large dipoles more than r²SCAN's do, so it probably exaggerates differences between layers. The slab's free faces can set its gap. The melt's height is fixed by an assumed volume for each oxide, which the added thickness mostly repeats.", "note": "This is one small glass. Its step scatters from glass to glass by 0.6 to 1.2 V, depending on the layer, so only the mean of many is a prediction. A state's shares are as the DFT code divides it among the atoms, and another division would give other shares.", "zero_of_the_shifts": "The blank only adds HfO₂ to HfO₂, which should shift nothing, yet its vacuum step lies 0.26 ± 0.05 V from that of the stack with no layer, for an unknown cause. So the zero of these shifts is unsure by about that much, and those from the blank were mostly more negative than the measured ones.", "threshold_shift_of_all_cells_V": {"mean": -0.366, "standard_error": 0.068, "cells": 126, "mean_from_the_stack_with_no_layer": -0.092}, "r2SCAN": {"vacuum_step_hafnia_less_silica_eV": -1.012, "slab_gap_eV": 1.781, "highest_filled_state_shares": {"Si": 0.0, "O": 0.94, "Hf": 0.05, "U": 0.01, "Mg": 0.0}, "lowest_empty_state_shares": {"Si": 0.0, "O": 0.12, "Hf": 0.0, "U": 0.87, "Mg": 0.0}, "threshold_shift_V": -0.531, "largest_force_left_eV_per_angstrom": 0.096, "dopants": {"Mg": {"effective_coordination_number": 4.54, "oxygen_bond_angstrom": 2.073, "share_of_its_oxygens_on_Si": 0.47, "share_of_its_oxygens_on_Hf": 0.53}, "U": {"effective_coordination_number": 4.5, "oxygen_bond_angstrom": 2.011, "share_of_its_oxygens_on_Si": 0.3, "share_of_its_oxygens_on_Hf": 0.55}}, "Si_O_Si_bridges": 42, "oxygens_on_one_Si": 12, "O_O_bonds": 0}, "structure_from_the_learned_potentials": {"cell_angstrom": [10.5, 10.5, 29.0], "elements": "Si O Si Si Si O O O O Si O O Si O O O O O Si O O Si O O Si Si O Si O Si O O O O Si O O Si O Si O O O Si Si O Si Si Si O Si O O O Si O O O O O O O O Si O O O O O Si O O Hf O Hf O O O O O O Hf O O O Hf Hf O Hf O O Hf Hf Hf O O Hf O Hf O O Hf Hf Hf O Hf O O O Hf O O Hf Hf Hf O O O O O O Hf O O Hf O O O O O O O O O O Hf O O Hf Hf O O O O O U O O O O U O O U U O Mg O Mg Mg O O O O O O Mg O", "tags": "000010011100010000011100110110011101101110000110110000111001101111001000221212122212212122222111211121122122221122122121122111222221111112111111111111111111111111111111", "positions_angstrom": [[8.664, 9.329, 6.21], [10.185, 8.838, 6.15], [7.684, 6.596, 6.064], [7.259, 2.282, 8.49], [6.208, 3.734, 15.348], [2.057, 10.131, 6.132], [5.978, 1.662, 7.696], [5.949, 5.94, 10.305], [2.712, 5.416, 14.71], [1.967, 1.861, 9.008], [9.453, 3.037, 5.217], [3.985, 9.291, 7.607], [4.941, 5.082, 6.237], [9.677, 9.739, 9.834], [10.035, 4.465, 7.466], [1.264, 8.725, 8.195], [8.048, 9.364, 7.731], [1.68, 3.224, 8.263], [7.469, 8.053, 8.53], [3.093, 3.799, 18.113], [3.757, 7.353, 9.798], [1.936, 9.962, 12.144], [6.226, 5.941, 5.72], [8.746, 0.332, 5.6], [5.485, 4.73, 9.276], [4.348, 6.132, 10.755], [8.416, 2.32, 7.374], [8.785, 0.399, 10.565], [4.034, 4.617, 10.106], [5.539, 1.998, 6.15], [4.389, 0.881, 5.88], [1.222, 6.106, 12.079], [7.815, 7.976, 10.108], [7.769, 1.262, 9.652], [3.386, 0.126, 6.921], [0.666, 0.903, 8.84], [0.425, 4.856, 9.936], [2.026, 5.938, 6.084], [9.745, 1.467, 11.333], [4.828, 9.645, 11.585], [6.689, 3.65, 9.156], [6.88, 1.986, 5.227], [7.811, 8.13, 5.462], [4.512, 8.522, 8.908], [0.859, 4.606, 8.38], [2.636, 2.069, 10.443], [2.558, 2.435, 12.009], [1.22, 8.806, 6.574], [0.404, 4.792, 11.57], [5.963, 8.542, 12.041], [9.922, 4.499, 5.837], [8.8, 5.603, 5.441], [1.813, 5.718, 7.685], [5.887, 7.891, 8.389], [7.568, 8.394, 11.657], [1.23, 3.446, 12.102], [6.584, 4.531, 13.987], [4.932, 5.23, 7.84], [3.539, 5.602, 5.618], [1.698, 9.759, 10.555], [5.26, 0.597, 12.115], [0.9, 5.006, 5.321], [4.765, 9.713, 9.984], [0.704, 9.838, 9.3], [7.981, 10.018, 11.703], [3.016, 8.057, 14.872], [4.967, 3.49, 5.926], [1.839, 7.519, 5.831], [0.97, 9.004, 12.98], [8.409, 1.913, 5.803], [7.998, 6.759, 7.678], [3.024, 1.074, 8.164], [6.328, 5.27, 22.257], [7.44, 3.52, 21.967], [5.141, 0.074, 19.54], [10.161, 0.018, 21.769], [4.665, 4.189, 15.574], [7.77, 1.771, 23.781], [6.132, 2.076, 15.316], [4.962, 1.768, 23.733], [10.16, 3.513, 21.765], [3.664, 0.017, 23.356], [0.272, 6.984, 14.517], [2.192, 0.017, 21.964], [7.442, 0.022, 21.968], [3.301, 5.225, 16.742], [1.076, 1.767, 22.246], [9.739, 6.871, 18.53], [1.078, 8.767, 22.249], [2.52, 8.768, 23.779], [2.519, 1.77, 23.772], [8.916, 3.518, 23.354], [1.078, 5.266, 22.247], [10.097, 6.83, 16.405], [6.128, 1.843, 20.12], [6.533, 0.293, 17.919], [6.329, 8.772, 22.255], [1.907, 1.024, 12.641], [8.152, 9.68, 16.971], [1.521, 6.303, 17.287], [4.912, 0.02, 21.773], [8.078, 7.581, 19.424], [1.984, 1.836, 18.089], [8.915, 0.02, 23.356], [7.772, 5.269, 23.783], [4.685, 0.939, 16.533], [10.214, 1.768, 23.726], [4.962, 5.269, 23.732], [2.19, 7.017, 21.965], [6.326, 1.771, 22.256], [9.792, 0.426, 13.872], [4.099, 10.18, 17.948], [3.664, 7.017, 23.357], [3.662, 3.517, 23.356], [10.337, 0.026, 19.622], [10.159, 7.016, 21.765], [4.962, 8.767, 23.729], [5.037, 10.305, 14.83], [2.519, 5.267, 23.778], [6.075, 8.728, 20.078], [7.602, 9.774, 14.989], [8.918, 7.018, 23.357], [7.772, 8.774, 23.783], [6.816, 6.066, 19.525], [10.215, 3.492, 19.612], [4.87, 6.213, 17.468], [4.911, 7.018, 21.772], [10.214, 5.266, 23.722], [4.911, 3.518, 21.774], [2.191, 3.519, 21.961], [10.214, 8.763, 23.725], [2.94, 1.662, 16.355], [0.75, 8.747, 20.149], [0.901, 0.196, 18.031], [0.905, 1.833, 20.155], [4.85, 6.867, 19.461], [0.902, 5.172, 20.126], [7.44, 7.021, 21.972], [4.479, 3.264, 19.579], [1.258, 6.957, 19.267], [3.416, 9.254, 12.303], [5.393, 2.572, 17.86], [8.728, 9.504, 19.004], [8.451, 6.114, 15.679], [0.512, 3.15, 17.892], [7.557, 2.32, 18.136], [4.227, 5.165, 20.074], [4.027, 6.213, 12.321], [8.956, 1.668, 19.542], [7.141, 4.037, 16.625], [9.892, 2.236, 13.248], [8.383, 3.99, 18.884], [3.779, 3.015, 12.773], [6.535, 0.526, 13.786], [2.168, 7.095, 13.607], [9.513, 4.551, 12.365], [4.361, 4.628, 13.595], [10.049, 3.152, 14.796], [8.265, 5.696, 13.698], [6.924, 5.974, 17.07], [9.753, 8.753, 16.18], [8.638, 1.211, 16.906], [3.488, 1.554, 19.651], [8.361, 7.611, 12.808], [3.081, 7.653, 19.256], [7.648, 1.913, 13.062], [9.72, 8.86, 14.05], [7.332, 7.874, 17.607]]}, "structure_after_r2SCAN": {"cell_angstrom": [10.5, 10.5, 29.0], "elements": "Si O Si Si Si O O O O Si O O Si O O O O O Si O O Si O O Si Si O Si O Si O O O O Si O O Si O Si O O O Si Si O Si Si Si O Si O O O Si O O O O O O O O Si O O O O O Si O O Hf O Hf O O O O O O Hf O O O Hf Hf O Hf O O Hf Hf Hf O O Hf O Hf O O Hf Hf Hf O Hf O O O Hf O O Hf Hf Hf O O O O O O Hf O O Hf O O O O O O O O O O Hf O O Hf Hf O O O O O U O O O O U O O U U O Mg O Mg Mg O O O O O O Mg O", "tags": "000010011100010000011100110110011101101110000110110000111001101111001000221212122212212122222111211121122122221122122121122111222221111112111111111111111111111111111111", "positions_angstrom": [[8.664, 9.329, 6.21], [10.185, 8.838, 6.15], [7.684, 6.596, 6.064], [7.259, 2.282, 8.49], [6.288, 3.96, 15.229], [2.057, 10.131, 6.132], [5.978, 1.662, 7.696], [5.954, 5.967, 10.27], [2.699, 5.508, 14.58], [1.967, 1.864, 9.001], [9.453, 3.037, 5.217], [3.985, 9.291, 7.607], [4.941, 5.082, 6.237], [9.711, 9.745, 9.848], [10.035, 4.465, 7.466], [1.264, 8.725, 8.195], [8.048, 9.364, 7.731], [1.68, 3.224, 8.263], [7.469, 8.053, 8.53], [3.161, 4.074, 17.975], [3.731, 7.36, 9.766], [1.991, 10.084, 12.126], [6.226, 5.941, 5.72], [8.746, 0.332, 5.6], [5.49, 4.736, 9.272], [4.353, 6.16, 10.714], [8.416, 2.32, 7.374], [8.847, 0.45, 10.542], [4.041, 4.632, 10.107], [5.539, 1.998, 6.15], [4.389, 0.881, 5.88], [1.27, 6.258, 11.947], [7.819, 8.02, 10.107], [7.786, 1.267, 9.644], [3.386, 0.126, 6.921], [0.668, 0.905, 8.816], [0.42, 4.894, 9.908], [2.026, 5.938, 6.084], [9.827, 1.535, 11.257], [4.889, 9.716, 11.569], [6.691, 3.657, 9.148], [6.88, 1.986, 5.227], [7.811, 8.13, 5.462], [4.512, 8.522, 8.908], [0.859, 4.606, 8.38], [2.66, 2.101, 10.418], [2.615, 2.534, 11.969], [1.22, 8.806, 6.574], [0.479, 4.912, 11.53], [6.012, 8.619, 12.051], [9.922, 4.499, 5.837], [8.8, 5.603, 5.441], [1.813, 5.718, 7.685], [5.887, 7.891, 8.389], [7.608, 8.472, 11.651], [1.322, 3.582, 12.068], [6.679, 4.734, 13.874], [4.932, 5.23, 7.84], [3.539, 5.602, 5.618], [1.744, 9.826, 10.544], [5.372, 0.689, 11.99], [0.9, 5.006, 5.321], [4.783, 9.708, 9.975], [0.729, 9.848, 9.299], [8.041, 10.093, 11.704], [3.055, 8.081, 14.878], [4.967, 3.49, 5.926], [1.839, 7.519, 5.831], [1.021, 9.151, 12.979], [8.409, 1.913, 5.803], [7.998, 6.759, 7.678], [3.024, 1.074, 8.164], [6.398, 5.534, 22.083], [7.509, 3.784, 21.792], [5.2, 0.336, 19.359], [10.23, 0.282, 21.595], [4.744, 4.403, 15.46], [7.84, 2.035, 23.606], [6.224, 2.3, 15.156], [5.031, 2.032, 23.558], [10.23, 3.777, 21.59], [3.733, 0.282, 23.181], [0.336, 7.079, 14.411], [2.261, 0.281, 21.789], [7.511, 0.287, 21.793], [3.371, 5.485, 16.602], [1.146, 2.031, 22.072], [9.832, 7.144, 18.413], [1.148, 9.032, 22.074], [2.589, 9.033, 23.604], [2.588, 2.034, 23.598], [8.985, 3.782, 23.179], [1.147, 5.53, 22.073], [10.181, 7.029, 16.324], [6.215, 2.113, 19.935], [6.622, 0.526, 17.754], [6.398, 9.036, 22.081], [1.937, 1.143, 12.625], [8.232, 9.907, 16.796], [1.602, 6.533, 17.169], [4.982, 0.285, 21.598], [8.163, 7.88, 19.288], [2.026, 2.135, 17.926], [8.985, 0.284, 23.181], [7.842, 5.533, 23.608], [4.704, 1.211, 16.356], [10.283, 2.033, 23.551], [5.032, 5.533, 23.557], [2.26, 7.282, 21.79], [6.395, 2.035, 22.082], [9.745, 0.594, 13.826], [4.173, 10.437, 17.766], [3.734, 7.281, 23.182], [3.731, 3.782, 23.181], [10.45, 0.275, 19.447], [10.228, 7.281, 21.591], [5.031, 9.032, 23.554], [5.09, 10.582, 14.636], [2.588, 5.532, 23.603], [6.161, 8.998, 19.901], [7.595, 9.89, 14.841], [8.987, 7.282, 23.182], [7.841, 9.038, 23.608], [6.93, 6.348, 19.274], [10.271, 3.771, 19.45], [4.942, 6.464, 17.301], [4.98, 7.282, 21.598], [10.283, 5.53, 23.548], [4.98, 3.782, 21.599], [2.26, 3.784, 21.786], [10.283, 9.027, 23.55], [2.971, 1.94, 16.175], [0.856, 9.019, 19.974], [0.962, 0.486, 17.83], [0.982, 2.115, 19.962], [4.947, 7.147, 19.285], [0.986, 5.417, 19.96], [7.51, 7.286, 21.798], [4.544, 3.512, 19.42], [1.353, 7.21, 19.134], [3.473, 9.385, 12.311], [5.41, 2.754, 17.682], [8.846, 9.768, 18.812], [8.549, 6.266, 15.644], [0.554, 3.456, 17.719], [7.62, 2.528, 17.996], [4.386, 5.429, 19.893], [4.065, 6.302, 12.277], [9.053, 1.912, 19.346], [7.193, 4.236, 16.531], [9.919, 2.382, 13.154], [8.409, 4.216, 18.767], [3.862, 3.085, 12.714], [6.636, 0.75, 13.662], [2.211, 7.21, 13.534], [9.593, 4.66, 12.328], [4.401, 4.734, 13.502], [9.937, 3.295, 14.701], [8.388, 5.825, 13.666], [7.018, 6.187, 17.038], [9.824, 8.943, 16.02], [8.671, 1.447, 16.699], [3.547, 1.808, 19.489], [8.442, 7.705, 12.775], [3.177, 7.907, 19.078], [7.688, 2.148, 12.88], [9.756, 9.005, 13.955], [7.414, 8.143, 17.46]]}, "run_times": ["melt and quench of 2 cells with the learned potential PET-MAD, 64 runs (168 atoms): 2,465 to 4,937 s each on 4 vCPUs (AMD EPYC, Intel Xeon).", "r²SCAN relaxation, 128 runs (168 atoms): 427 to 2,432 s each on 16 vCPUs (AMD EPYC, Intel Xeon).", "HSE06 single point, 4 runs (168 atoms): 837 to 1,033 s each on 16 vCPUs (AMD EPYC)."]}